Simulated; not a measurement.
{"formula": "Nb2SnC", "space_group": "P6_3/mmc", "property": "Bader charges", "method": {"name": "r²SCAN, with Bader's analysis of the density", "program": "our DFT code", "known_error": "In our tests on over 100 crystals, our DFT code's and VASP's mean charges of an element differed by 0.01 e in the median, and by about 0.3 e at most, in perchlorates, where our DFT code's match a calculation with all the electrons."}, "notes": ["A Bader charge is not an oxidation state: in a salt it's usually smaller, and in an alloy it also counts how the atoms share the space.", "Our own script averages the atoms' charges, and gives any maximum of the density on a bond between two like atoms of a non-metal or metalloid to those atoms.", "Electrons between the atoms, as in an electride, count as an atom's unless the density has a maximum there.", "The values leave out spin–orbit coupling."], "structure": {"cell": {"a": 3.269, "c": 13.765}, "sites": [["Nb", "4f", "1/3", "2/3", 0.5823], ["Sn", "2c", "1/3", "2/3", 0.25], ["C", "2a", 0, 0, 0]], "relaxed_in": "r²SCAN", "starting_structure": "a calculated one from the Materials Project"}, "values": {"mean_charges_e": {"Nb": 1.28, "Sn": -0.67, "C": -1.89}, "mean_basin_volumes_Å3": {"Nb": 13.9, "Sn": 24.3, "C": 11.6}}, "ground_state": {"method": "r²SCAN", "program": "our DFT code", "energy_above_hull_meV_per_atom": 0, "magnetic_order": "none"}, "run_times": {"this_property": ["Our DFT code, r²SCAN single point with Bader charges (8 atoms, 900 k-points): 11 s on 4 vCPUs (AMD EPYC)."]}}